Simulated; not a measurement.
{"formula": "HfGe2O6", "space_group": "C2/c", "property": "point defect", "of": {"defect": "Ge vacancy"}, "method": {"name": "r²SCAN supercell at one k-point, searched from several starting structures in PBEsol, corrected for its size, and set against HSE06's band edges", "program": "VASP 6.6.1, with our DFT code for the band edges and the permittivity, and pydefect 0.10.1 for the correction", "known_error": "This sort of defect wasn't checked systematically, but donors' levels deeper than 0.1 eV were 0.4 eV from measured ones on average, and anion vacancies' 0.6 eV; formation energies were 0.5 eV off for Schottky and Frenkel pairs, nearly all in halides, and a like calculation of neutral oxygen vacancies was 0.8 eV off."}, "notes": ["Charges from +2 to −4 were calculated, in a supercell of 72 atoms whose images lie 10.2 Å apart. There, at one mean-value k-point, away from Γ, VASP relaxed 64 defect structures with PBEsol, and then, with r²SCAN, the best at each charge that the defect held. A relaxation stops, often at its first step in the second functional, once it is predicted to gain under 4 meV more in the first or 8 meV in the second, and that gain is counted. One that runs out of steps may have up to 50 meV left. The size correction (after Kumagai and Oba) uses a static permittivity of 7.5 to 9.1 by axis.", "Only the nearest neighbours are listed, so longer bonds may be left out.", "The remaining notes are on the crystal's structure and ground state.", "The gap in r²SCAN is typically 20 to 30% too narrow, by our tests."], "caution": "Some of these results are doubtful; see the notes after them.", "structure": {"cell": {"a": 10.187, "b": 9.296, "c": 5.649, "beta": 109.46}, "sites": [["Hf", "4e", 0, 0.107, 0.25], ["Ge", "8f", 0.2012, 0.417, 0.2505], ["O", "8f", 0.1147, 0.0627, 0.6298], ["O", "8f", 0.134, 0.4913, 0.953], ["O", "8f", 0.1456, 0.2405, 0.2303]], "relaxed_in": "r²SCAN", "starting_structure": "a calculated one from the Alexandria database"}, "values": {"stable_charges": null, "transition_levels": null, "formation_energy_with_fermi_level_at_valence_band_top_eV": null, "formation_energy_with_fermi_level_in_mid_gap_eV": null}, "ground_state": {"method": "r²SCAN", "program": "our DFT code", "energy_above_hull_meV_per_atom": 63, "magnetic_order": "none"}, "notes_on_the_results": {"notes": ["The band edges are HSE06's, by our DFT code, 6.0 eV apart. Aligned by the mean electrostatic potential, HSE06's valence-band top lies 0.82 eV below r²SCAN's, and its conduction-band bottom 0.38 eV above r²SCAN's, whose gap is 4.76 eV with the supercell's settings. These values leave out spin–orbit coupling, which hardly changes the ground state's gap. Unless it is said below, a deep level stays put while those edges move, so its depth changes by that edge's shift.", "The defect's levels aren't settled, since at a charge of −2 the whole cell rearranged. Started from the same rearrangement, the perfect supercell gains nothing that matters in PBEsol, so the rearrangement is the defect's own, and reaches too far for this cell.", "The study goes on without counting those runs of the defect, so none of the numbers below is settled. As the Fermi level rises through the gap, the defect's charge goes from +2 to +1, then 0, then −4. (+2/+1) lies 1.58 eV above the valence-band top and 4.38 eV below the conduction-band bottom. (+1/0) lies 2.57 eV above the valence-band top and 3.40 eV below the conduction-band bottom. (0/−4) lies 3.35 eV above the valence-band top and 2.61 eV below the conduction-band bottom. It takes more than one electron at once (negative U), and there the charge −1 lies 0.17 eV higher, −2 lies 0.18 eV higher and −3 lies 0.26 eV higher.", "At a charge of −4, one Ge atom nearby moves 2.0 Å, to lie between two empty sites, and then has 5 O at 1.76 to 2.03 Å. At a charge of 0, one O atom nearby moves 2.1 Å, into the empty site, and then has 2 O at 1.41 to 1.44 Å. At a charge of +1, with one unpaired electron and 73% of the atoms' spin on two O, one O atom nearby moves 2.1 Å, into the empty site, and then has 2 O at 1.30 to 1.45 Å. At a charge of +2, one O atom nearby moves 1.9 Å, into the empty site, and then has 2 O at 1.38 to 1.46 Å, while one other O atom moves 1.6 Å, and 4 atoms have between them formed 3 O–O bonds of 1.38 to 1.46 Å.", "Formation energy, not settled: 6.42 eV with the Fermi level in mid-gap (2.26 eV at the valence-band top and −4.03 eV at the conduction-band bottom), under the conditions of growth that favour the defect most, with a chemical potential, counted from the element at 0 K, of −3.25 eV for Ge, in equilibrium with O₂ gas at 1000 K and 1 bar and solid GeO₂ from the Materials Project. Under the conditions that favour it least, it costs 3.25 eV more. Where the energy is below zero, the defect would form until it had moved the Fermi level. These energies put the crystal 63 meV per atom above its competing phases of other formulas, so it is taken as level with them, which narrows the chemical potentials' range or fixes them.", "At a charge of −4 the defect can capture a hole from the valence-band top, which frees 3.10 eV. Its luminescence isn't settled, since its levels aren't, so these numbers are only for information. The atoms then move, by 3.1 amu^½ Å in mass-weighted distance, and give 0.65 eV to phonons, so the emission peaks at 2.45 eV. Of that relaxation, 0.26 eV is the correction for the cell's size, mostly for the ions' polarisation beyond it. The motion and its forces are only those within the cell. By the forces that set off that motion, the phonons' mean energy is 44 meV, and so the Huang–Rhys factor is 15. That makes the band 0.40 eV wide at half its height in the cold, and 0.48 eV at 300 K. The two states' parabolas cross 2.3 eV up, which is the classical barrier to capture without light. Any error in HSE06's gap passes into these energies. This capture is at the level (−3/−4), 3.10 eV above the valence-band top and 2.87 eV below the conduction-band bottom. That isn't among the levels above, since the state at a charge of −3 misses being stable by 0.26 eV where it comes nearest. In that state, with one unpaired electron and 63% of the atoms' spin on one O, one Ge atom nearby moves 2.1 Å, to lie between two empty sites, and then has 5 O at 1.75 to 2.10 Å.", "At a charge of +2, 0 and −2 at least one starting structure didn't settle, or rearranged the whole cell, and is left out. At a charge of −2 or above, the vacancy's holes can bond the anions around it in many ways. So further starting structures brought those anions together, or moved one towards the empty site. The most promising new structures, if any, were also relaxed in r²SCAN, and count where it finds them clearly lower. A still lower one isn't ruled out.", "These further numbers aren't settled. Another state at a charge of −2 isn't counted, since the whole cell rearranged. If it is counted, then by r²SCAN's own states, at +2, +1, 0, −1, −2, −3 and −4, (0/−2) lies 2.84 eV below the conduction-band bottom, and (−2/−4) lies 2.38 eV below the conduction-band bottom."]}, "run_times": {"this_property": ["Our DFT code, r²SCAN single point (18 atoms, 36 k-points): 16 s on 4 vCPUs (Intel Xeon Platinum 8259CL).", "Our DFT code, HSE06 single point (18 atoms, 24 k-points): 44 s on 16 vCPUs (AMD EPYC).", "Our DFT code, r²SCAN single point with band energies (18 atoms, 75 k-points, bands at 4 k-points): 16 s on 4 vCPUs (AMD EPYC).", "Our DFT code, r²SCAN DFPT Γ-point phonons, permittivity and Born charges with their ground state (18 atoms, 36 k-points, further k-points of its own for the field's response): 46 s on 16 vCPUs (AMD EPYC).", "pydefect, finite-size charge corrections, 58 runs: 2 to 4 s each on 4 vCPUs, summing to 2.5 min.", "Its runs, timed or not, include those on the perfect crystal, and any on an element, but not those behind its hull of competing phases."]}}